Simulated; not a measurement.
{"formula": "Ti4CoIn3", "space_group": "P4/mmm", "property": "electric field gradients and quadrupole couplings", "method": {"name": "r²SCAN", "program": "dft", "known_error": "In our tests on 74 crystals, none a known magnet or with a U, 83 quadrupole couplings lay typically 10% from the measured ones, but small ones can be far off, and in four salts with nearly degenerate d orbitals Fe's Mössbauer splittings were mostly 1.6 to 3 times too large."}, "notes": ["The gradients are for atoms at rest. Vzz is the tensor's principal value of largest size. A coupling is the size of eQVzz/h, for the isotope's tabulated quadrupole moment Q (Stone, IAEA, INDC(NDS)-0833, 2021). A site's number counts its element's sites in the structure's order.", "Spin–orbit coupling is left out, which can move the gradients at and beside In. In our tests it moved some heavy elements' by next to nothing, and Bi's in Bi₂Se₃ by over half.", "The remaining notes are on the crystal's structure and ground state.", "r²SCAN puts the magnetic metals Cr, Fe and Co too low in energy beside many of their compounds, so one that has been made can seem unstable, most of all where that element is among its competing phases.", "r²SCAN can give a metal moments that are too large, or that the real one lacks, and can choose the wrong order."], "caution": "Some of these results are doubtful; see the notes after them.", "values": {"sites": {"Ti1": {"Vzz_1e21_V_per_m2": 0.88, "asymmetry": 0.02, "isotope": "49Ti", "quadrupole_coupling_size_MHz": 5.25, "highest_NQR_line_MHz": 1.12}, "Ti2": {"Vzz_1e21_V_per_m2": 3.84, "asymmetry": 0.04, "isotope": "49Ti", "quadrupole_coupling_size_MHz": 22.9, "highest_NQR_line_MHz": 4.91}, "Co": {"Vzz_1e21_V_per_m2": -1.82, "asymmetry": 0.64, "isotope": "59Co", "quadrupole_coupling_size_MHz": 18.5, "highest_NQR_line_MHz": 3.79}, "In1": {"Vzz_1e21_V_per_m2": -12.6, "asymmetry": 0.02, "Vzz_axis": "along c", "isotope": "115In", "quadrupole_coupling_size_MHz": 234, "highest_NQR_line_MHz": 39.1}, "In2": {"Vzz_1e21_V_per_m2": -10.1, "asymmetry": 0.07, "Vzz_axis": "along c", "isotope": "115In", "quadrupole_coupling_size_MHz": 189, "highest_NQR_line_MHz": 31.5}}}, "structure": {"cell": {"a": 2.976, "c": 15.913}, "sites": [["Ti", "2g", 0, 0, 0.0949], ["Ti", "2g", 0, 0, 0.366], ["Co", "1c", 0.5, 0.5, 0], ["In", "1d", 0.5, 0.5, 0.5], ["In", "2h", 0.5, 0.5, 0.2327]], "relaxed_in": "r²SCAN", "starting_structure": "a calculated one from the Alexandria database"}, "ground_state": {"method": "r²SCAN", "program": "dft", "energy_above_hull_meV_per_atom": 47, "magnetic_order": "ferrimagnetic"}, "notes_on_the_results": {"notes": ["By Löwdin's projections, In1's p orbital along the axis of Vzz holds 1.02 electrons, and the two across it 0.77 each on average; In2's p orbital along the axis of Vzz holds 1.03 electrons, and the two across it 0.78 each on average. These counts move charge from anions to cations, so they compare only between sites with like neighbours, and to about 0.03 electron. In our tests such counts followed large changes of a gradient, but not always those of about 10%.", "At Ti1, Ti2 and Co, a coarser mesh of k-points may change the gradient by up to a quarter, or by 0.04 × 10²¹ V/m² where it is small.", "The gradients are those of the magnetic state, whose order, uneven filling of the orbitals or slight distortion can give a site a gradient or an asymmetry that the structure's symmetry forbids. Where it makes a site's atoms differ, the largest is given. Vzz runs from −10.1 to −9.6 at In2 and from −1.82 to +1.37 at Co. An NQR line leaves out the hyperfine field of that order, which would split it.", "The remaining notes are on the crystal's structure and ground state.", "Against the structure on which the magnetic orders were first compared, the lowest one's relaxation strains the crystal by up to 2.1%."]}, "run_times": {"this_property": ["r²SCAN single point with electric field gradients, 2 runs (16 atoms, spin-polarised): 76 s (360 k-points) and 2.3 min (648 k-points) on 16 vCPUs (AMD EPYC).", "r²SCAN single point (16 atoms, 392 k-points, spin-polarised): 75 s on 16 vCPUs (AMD EPYC).", "Together these used 77 vCPU-minutes."]}}